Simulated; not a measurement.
{"material": "amorphous Si₅₆Al₂₄B₂₀ oxynitride with 49% N", "family": "silicate glasses and oxynitrides", "design": {"base": "Si", "second": "Al", "second_percent": 24, "third": "B", "third_percent": 20, "fourth": null, "fourth_percent": 0, "nitrogen": 49}, "nominal_atomic_percent": {"Al": 9.88, "B": 8.23, "N": 28.83, "O": 30.01, "Si": 23.05}, "method": "The learned potential PET-MAD-S 1.6 cooled 6 melts of about 99 atoms (starting temperature 4200 to 4500 K) at 120 K/ps, with its pressure corrected to DFT's, to 45% of their starting temperature, and then to 300 K in a few ps. r²SCAN+rVV10 then relaxed each glass's atoms and volume at 0 K. Springs kept the hot anions from pairing. So fast a quench leaves more disorder than a real glass has, and the composition may really crystallise or unmix. VASP then calculated the cells in r²SCAN+rVV10 at one k-point, without spin. A learned potential proposes how the ions follow a strain or a field, and directions in which it slides are pinned. That can leave one cell's modulus a fifth too high. The moduli are Voigt's averages, an upper bound. Neighbours are counted within 1.32 times the cation's usual distance to its three nearest anions, and their means are over the cations. The mean bond length averages each kind of bond's median. The formation energy is from the elements' crystals and molecules, with no correction. The electrons' responses are plain r²SCAN's. The spectrum is of independent electrons on a finer mesh, with the empty bands raised by HSE06's shift. Tauc's line is fitted where α is 30,000 to 200,000 per cm, and no gap is given where it ends well below the cells' lowest transitions. The index is at 633 nm, from ε∞ in a finite field, with that spectrum's dispersion.", "check_against_measurements": {"summary": "Against measurements on dense films and bulk glasses of oxides and oxynitrides, this method's mean error, and its root-mean-square error in a change, were: density 1% low and 5% (45 cases); Young's modulus 18% low and 21% (29 cases); index 1% high and 3% (34 cases); dielectric constant κ 3% low and 37% (76 cases); Tauc gap 13% low and 23% (31 cases, and 1 with no value). Over amorphous materials of all sorts, they were 1% high and 2% for 50 bond lengths, and 1% high and 13% for 53 coordination numbers. No formation energy or thermal conductivity was compared.", "properties": {"density": {"bar": "met", "least_change_taken_as_resolved": "12%"}, "Young's modulus": {"bar": "missed, with an error in a change of 21% (23% among films), against a bar of 11% and 64% for predicting no change", "least_change_taken_as_resolved": "26%"}, "refractive index": {"bar": "missed, with an error in a change of 4.1% among films, against a bar of 3.5% and 19% for predicting no change", "least_change_taken_as_resolved": "7%"}, "dielectric constant κ": {"bar": "missed, with an error in a change of 37% (45% among films), against a bar of 15% and 90% for predicting no change", "least_change_taken_as_resolved": "45%"}, "Tauc gap": {"bar": "missed, with an error in a change of 23%, against a bar of 9% and 39% for predicting no change", "least_change_taken_as_resolved": "26%"}, "mean bond length": {"bar": "missed, with an error in a change of 2.7% among films, against a bar of 2% and 22% for predicting no change", "least_change_taken_as_resolved": "4%"}, "mean coordination number": {"bar": "missed, with an error in a change of 13% (15% among films), against a bar of 10% and 69% for predicting no change", "least_change_taken_as_resolved": "17%"}}}, "caution": "Some of these results are doubtful; see the notes after them.", "density_g_per_cm3": {"mean": 2.629, "standard_error": 0.044, "cells": 6}, "youngs_modulus_gpa": {"mean": 136.249, "standard_error": 6.632, "cells": 6}, "refractive_index": {"mean": 1.754, "standard_error": 0.016, "cells": 4}, "static_dielectric_constant": {"mean": 6.382, "standard_error": 0.309, "cells": 4}, "tauc_gap_ev": {"mean": 5.127, "standard_error": 0.06, "cells": 4}, "mean_coordination": {"mean": 3.816, "standard_error": 0.019, "cells": 6}, "mean_bond_length_angstrom": {"mean": 1.689, "standard_error": 0.002, "cells": 6}, "formation_energy_ev_per_atom": {"mean": -1.929, "standard_error": 0.009, "cells": 6}, "neighbours": {"Al": {"N": {"number": 2.271, "median_distance_angstrom": 1.884}, "O": {"number": 1.915, "median_distance_angstrom": 1.796}}, "B": {"N": {"number": 2.0, "median_distance_angstrom": 1.45}, "O": {"number": 0.837, "median_distance_angstrom": 1.38}}, "N": {"Al": {"number": 0.779, "median_distance_angstrom": 1.884}, "B": {"number": 0.57, "median_distance_angstrom": 1.45}, "Si": {"number": 1.744, "median_distance_angstrom": 1.727}}, "O": {"Al": {"number": 0.635, "median_distance_angstrom": 1.796}, "B": {"number": 0.23, "median_distance_angstrom": 1.38}, "Si": {"number": 1.399, "median_distance_angstrom": 1.635}}, "Si": {"N": {"number": 2.19, "median_distance_angstrom": 1.727}, "O": {"number": 1.818, "median_distance_angstrom": 1.635}}}, "spectrum": {"note": "Near and below the gap it includes the defect states that so fast a quench leaves.", "photon_energy_ev": [4.1, 4.6, 5.1, 5.6, 6.1, 6.6, 7.1, 7.6, 8.1], "epsilon_2": [0.005, 0.028, 0.093, 0.136, 0.334, 0.695, 1.056, 1.58, 1.855]}, "notes_on_the_results": {"known_limit": "Over the 6 cells of amorphous Si₅₆Al₂₄B₂₀ oxynitride with 49% N, 9 of the 49 B atoms have only two neighbours. The learned potential's fast quench often leaves such atoms, so boron's coordination here, and the properties that depend on it, needn't be a real glass's.", "remarks": ["HSE06's highest filled and lowest empty levels at Γ, which may be a defect's, lie 4.33, 4.41, 4.72, 3.67 eV apart in the cells. It puts the six levels on each side of the gap 0.95 eV further apart, on average, than r²SCAN does.", "Tauc's line is fitted to the cells' mean r²SCAN spectrum of independent electrons, raised by that much, where α is 30,000 to 200,000 cm⁻¹. α first reaches 10,000 cm⁻¹ at 5.00 eV and 100,000 cm⁻¹ at 6.50 eV.", "The cells' own indices are 1.768, 1.751, 1.786, 1.712, and those cells' mean density is 2.606 g/cm³."]}, "run_times": ["melt and quench on the learned potential PET-MAD-S 1.6, 6 runs (97 to 102 atoms): 2,800 to 5,956 s each on 4 vCPUs (AMD EPYC, Intel Xeon).", "r²SCAN+rVV10 relaxation in VASP, 6 runs (97 to 102 atoms): 196 to 438 s each on 16 vCPUs (AMD EPYC, Intel Xeon).", "r²SCAN response to a field in VASP, 4 runs (97 to 102 atoms): 472 to 1,230 s each on 16 vCPUs (AMD EPYC, Intel Xeon).", "r²SCAN+rVV10 force constants in VASP, 4 runs (97 to 102 atoms): 424 to 657 s each on 16 vCPUs (AMD EPYC).", "r²SCAN+rVV10 elastic constants in VASP, 6 runs (97 to 102 atoms): 547 to 957 s each on 16 vCPUs (AMD EPYC, Intel Xeon).", "HSE06 levels in VASP, 4 runs (97 to 102 atoms): 112 to 125 s each on 16 vCPUs (AMD EPYC).", "r²SCAN optical spectrum in VASP, 4 runs (97 to 102 atoms): 329 to 767 s each on 16 vCPUs (AMD EPYC, Intel Xeon)."]}